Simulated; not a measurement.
{"formula": "LaPdSn3", "space_group": "I4mm", "property": "Bader charges", "method": {"name": "r²SCAN, with Bader's analysis of the density", "program": "our DFT code", "known_error": "In our tests on over 100 crystals, our DFT code's and VASP's mean charges of an element differed by 0.01 e in the median, and by about 0.3 e at most, in perchlorates, where our DFT code's match a calculation with all the electrons."}, "notes": ["Sites are numbered by element in the order of the structure's list, and are given only where an element's atoms differ by 0.05 e or more.", "A Bader charge is not an oxidation state: in a salt it's usually smaller, and in an alloy it also counts how the atoms share the space.", "Our own script averages the atoms' charges, and gives any maximum of the density on a bond between two like atoms of a non-metal or metalloid to those atoms.", "Electrons between the atoms, as in an electride, count as an atom's unless the density has a maximum there.", "The values leave out spin–orbit coupling."], "values": {"mean_charges_e": {"La": 1.52, "Pd": -0.94, "Sn": -0.19}, "charges_of_unlike_sites_e": {"Sn1": -0.41, "Sn2": -0.08}, "mean_basin_volumes_Å3": {"La": 25.5, "Pd": 23.0, "Sn": 26.7}}, "structure": {"cell": {"a": 4.884, "c": 10.788}, "sites": [["La", "2a", 0, 0, 0], ["Pd", "2a", 0, 0, 0.332], ["Sn", "2a", 0, 0, 0.5714], ["Sn", "4b", 0, 0.5, 0.2372]], "relaxed_in": "r²SCAN", "starting_structure": "a calculated one from the Open Quantum Materials Database"}, "ground_state": {"method": "r²SCAN", "program": "our DFT code", "energy_above_hull_meV_per_atom": 52, "magnetic_order": "none"}, "notes_on_the_results": {"notes": ["The remaining notes are on the crystal's structure and ground state.", "Another structure of this formula, one from OQMD in space group Cmmm, lies 52 meV per atom below the crystal."]}, "run_times": {"this_property": ["Our DFT code, r²SCAN single point with Bader charges (5 atoms, 800 k-points): 17 s on 4 vCPUs (Intel Xeon)."]}}